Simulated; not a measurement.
{"formula": "LaNi6Sn6", "space_group": "Immm", "property": "electric field gradients and quadrupole couplings", "method": {"name": "r²SCAN", "program": "our DFT code", "known_error": "In our tests on 74 crystals, 83 quadrupole couplings of various elements lay typically 10% from the measured ones, and within 25% four times in five, though small ones can be far off."}, "notes": ["The gradients are for atoms at rest. Vzz is the tensor's principal value of largest size. A coupling is the size of eQVzz/h, for the isotope's tabulated quadrupole moment Q (Stone, IAEA, INDC(NDS)-0833, 2021). A site's number counts its element's sites in the structure's order.", "Spin–orbit coupling is left out, which can move the gradients at and beside Sn. In our tests it moved some heavy elements' by next to nothing, and Bi's in Bi₂Se₃ by over half."], "caution": "Some of these results are doubtful; see the notes after them.", "values": {"sites": {"La": {"Vzz_1e21_V_per_m2": -4.96, "asymmetry": 0.11, "Vzz_axis": "along b (towards a neighbouring Sn)", "isotope": "139La", "quadrupole_coupling_size_MHz": 24.7, "highest_NQR_line_MHz": 5.28}, "Ni1": {"Vzz_1e21_V_per_m2": 1.51, "asymmetry": 0.68, "isotope": "61Ni", "quadrupole_coupling_size_MHz": 5.91, "highest_NQR_line_MHz": 3.17}, "Ni2": {"Vzz_1e21_V_per_m2": 1.16, "asymmetry": 0.25, "isotope": "61Ni", "quadrupole_coupling_size_MHz": 4.55, "highest_NQR_line_MHz": 2.3}, "Sn1": {"Vzz_1e21_V_per_m2": -13.4, "asymmetry": 0.13}, "Sn2": {"Vzz_1e21_V_per_m2": -17.8, "asymmetry": 0.81}, "Sn3": {"Vzz_1e21_V_per_m2": 15.5, "asymmetry": 0.78}}}, "structure": {"cell": {"a": 5.465, "b": 8.673, "c": 9.385}, "sites": [["La", "2a", 0, 0, 0], ["Ni", "4h", 0, 0.2502, 0.5], ["Ni", "8k", 0.25, 0.25, 0.25], ["Sn", "4g", 0, 0.3401, 0], ["Sn", "4i", 0, 0, 0.339], ["Sn", "4j", 0.5, 0, 0.1734]], "relaxed_in": "r²SCAN", "starting_structure": "a calculated one from the Alexandria database"}, "ground_state": {"method": "r²SCAN", "program": "our DFT code", "energy_above_hull_meV_per_atom": 137, "magnetic_order": "none"}, "notes_on_the_results": {"notes": ["The gradient at Ni1 and Ni2 is less sure than the known error says. In our repeats of gradients over 0.3 × 10²¹ V/m² that passed our other checks, our DFT code's and VASP's sizes differed by over a quarter at 17 of 48 sites of Ni and 12 of 44 of Ir, against 4% of all others.", "At Ni1, Ni2, Sn1, Sn2 and Sn3, a coarser mesh of k-points may change the gradient by up to a quarter, or by 0.04 × 10²¹ V/m² where it is small.", "Where the asymmetry is near 1, Vzz's sign and axis say little."]}, "run_times": {"this_property": ["Our DFT code, r²SCAN single point with electric field gradients, 2 runs (13 atoms): 26 s (500 k-points) and 27 s (1,008 k-points) on 16 vCPUs (Intel Xeon)."]}}